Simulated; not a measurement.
{"series": "Ag adatoms on θ-TaN(0001), with different endings", "what_changes": "the surface's ending", "about": "These values are gathered from the members' own records, and the series may have further members that aren't given here. A pair of members is compared in the methods that have both. The methods disagree on it if two put it in opposite orders, each by more than any stated margin, and it's otherwise too close to tell if one is within that margin. Signs are counted likewise. A percentage is null where the mean size is within the margin. Agreement between methods doesn't show that they're right.", "quantities": [{"quantity": "barrier for hopping, in the easiest direction, in eV", "methods_and_checks": ["Plane-wave PAW in the DFT code. Sites and paths were searched on a learned potential that was corrected to each member's first method, and were converged in every semilocal one, while any hybrid's values are single points. A barrier for hopping is the highest saddle on the lowest route that was found from the adatom's lowest site to a copy of it, less that site's energy. On flat faces, mostly of metals, r²SCAN+rVV10's barriers have a median error of 26% against 87 measurements, which misses our mark of 20%. Only 9 of them weren't on metals."], "members": [{"member": "bare θ-TaN(0001), ending in Ta", "note": "Its own record lists a doubt.", "rev-vdW-DF2": 0.148, "r²SCAN+rVV10": 0.152, "RPBE": 0.115}, {"member": "θ-TaN(0001), with a full layer of NH in the places of the next N", "note": "Its own record lists a doubt, and the adatom is only metastable on the surface. The search's lowest site opens no bond of the surface's caps. A separate start, with the atom inside one of the surface's bonds to H, ended with one N–H bond open, 0.12 eV lower in rev-vdW-DF2. So any barriers are those of a metastable adatom (though in RPBE the search's site stays the lower), and the barrier to that reaction wasn't calculated. Any adsorption energy in this series is that of the opened structure in rev-vdW-DF2 and r²SCAN+rVV10, and otherwise the site's.", "rev-vdW-DF2": 0.017, "r²SCAN+rVV10": 0.083, "RPBE": 0.001}], "agreement": {"margin": 0.02, "all methods": {"on_each_member's_sign": {"agree": 1, "disagree": 0, "too_close_to_tell": 1}, "on_each_pair's_order": {"agree": 1, "disagree": 0}}, "r²SCAN+rVV10 against rev-vdW-DF2": {"on_each_member's_sign": {"agree": 1, "disagree": 0, "too_close_to_tell": 1}, "on_each_pair's_order": {"agree": 1, "disagree": 0}, "mean_difference": 0.035, "mean_absolute_difference_as_percent_of_the_mean_size": 42.4, "mean_absolute_difference_in_changes_between_members_as_percent_of_their_mean_size": 47.3}, "RPBE against rev-vdW-DF2": {"on_each_member's_sign": {"agree": 1, "disagree": 0, "too_close_to_tell": 1}, "on_each_pair's_order": {"agree": 1, "disagree": 0}, "mean_difference": -0.0245, "mean_absolute_difference_as_percent_of_the_mean_size": 29.7, "mean_absolute_difference_in_changes_between_members_as_percent_of_their_mean_size": 13.0}}}, {"quantity": "adsorption energy, in eV", "methods_and_checks": ["Plane-wave PAW in the DFT code. Sites and paths were searched on a learned potential that was corrected to each member's first method, and were converged in every semilocal one, while any hybrid's values are single points. An adsorption energy is from the clean slab and the free atom, and is negative where the atom binds. Against 26 measured adsorption energies of metal atoms, nearly all on metals, r²SCAN+rVV10's median error is 26% (0.53 eV; always guessing the measured median gives 15%), and it binds too strongly in 21. That misses our mark of 10%."], "members": [{"member": "bare θ-TaN(0001), ending in Ta", "note": "Its own record lists a doubt.", "rev-vdW-DF2": -3.148, "r²SCAN+rVV10": -3.477, "RPBE": -2.589}, {"member": "θ-TaN(0001), with a full layer of NH in the places of the next N", "note": "Its own record lists a doubt, and the adatom is only metastable on the surface. The search's lowest site opens no bond of the surface's caps. A separate start, with the atom inside one of the surface's bonds to H, ended with one N–H bond open, 0.12 eV lower in rev-vdW-DF2. So any barriers are those of a metastable adatom (though in RPBE the search's site stays the lower), and the barrier to that reaction wasn't calculated. Any adsorption energy in this series is that of the opened structure in rev-vdW-DF2 and r²SCAN+rVV10, and otherwise the site's.", "rev-vdW-DF2": -0.649, "r²SCAN+rVV10": -0.823, "RPBE": -0.173}], "agreement": {"margin": 0.02, "all methods": {"on_each_member's_sign": {"agree": 2, "disagree": 0}, "on_each_pair's_order": {"agree": 1, "disagree": 0}}, "r²SCAN+rVV10 against rev-vdW-DF2": {"on_each_member's_sign": {"agree": 2, "disagree": 0}, "on_each_pair's_order": {"agree": 1, "disagree": 0}, "mean_difference": -0.251, "mean_absolute_difference_as_percent_of_the_mean_size": 13.2, "mean_absolute_difference_in_changes_between_members_as_percent_of_their_mean_size": 6.2}, "RPBE against rev-vdW-DF2": {"on_each_member's_sign": {"agree": 2, "disagree": 0}, "on_each_pair's_order": {"agree": 1, "disagree": 0}, "mean_difference": 0.518, "mean_absolute_difference_as_percent_of_the_mean_size": 27.3, "mean_absolute_difference_in_changes_between_members_as_percent_of_their_mean_size": 3.3}}}]}